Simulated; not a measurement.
{"formula": "Sc2Mg2PtAuZn2", "space_group": "P-4m2", "property": "Bader charges", "method": {"name": "r²SCAN, with Bader's analysis of the density", "program": "our DFT code", "known_error": "In our tests on over 100 crystals, our DFT code's and VASP's mean charges of an element differed by 0.01 e in the median, and by about 0.3 e at most, in perchlorates, where our DFT code's match a calculation with all the electrons."}, "notes": ["A Bader charge is not an oxidation state: in a salt it's usually smaller, and in an alloy it also counts how the atoms share the space.", "Our own script averages the atoms' charges, and gives any maximum of the density on a bond between two like atoms of a non-metal or metalloid to those atoms.", "Electrons between the atoms, as in an electride, count as an atom's unless the density has a maximum there.", "The values leave out spin–orbit coupling."], "structure": {"cell": {"a": 4.609, "c": 6.556}, "sites": [["Sc", "2g", 0, 0.5, 0.2425], ["Mg", "2g", 0, 0.5, 0.7535], ["Pt", "1a", 0, 0, 0], ["Au", "1c", 0.5, 0.5, 0.5], ["Zn", "1b", 0.5, 0.5, 0], ["Zn", "1d", 0, 0, 0.5]], "relaxed_in": "r²SCAN", "starting_structure": "a calculated one from the Open Quantum Materials Database"}, "values": {"mean_charges_e": {"Sc": 1.56, "Mg": 1.58, "Pt": -2.46, "Au": -2.15, "Zn": -0.84}, "mean_basin_volumes_Å3": {"Sc": 11.0, "Mg": 5.8, "Pt": 31.9, "Au": 31.4, "Zn": 21.2}}, "ground_state": {"method": "r²SCAN", "program": "our DFT code", "energy_above_hull_meV_per_atom": 28, "magnetic_order": "none"}, "run_times": {"this_property": ["Our DFT code, r²SCAN single point with Bader charges (8 atoms, 640 k-points): 39 s on 4 vCPUs (AMD EPYC)."]}}